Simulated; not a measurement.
{"formula": "Ca3Mg", "space_group": "Pm-3m", "property": "optical response and colour of a metal", "method": {"name": "r²SCAN", "program": "dft", "known_error": "In our tests on 21 metals, its reflectance near 633 nm missed the measured one by 4 percentage points in the median, but by 19 to 28 in copper, TiN and AuAl₂, and in an earlier test by 38 in VN."}, "notes": ["The spectrum is that of independent particles, without local fields or spin–orbit coupling. The free electrons' damping isn't calculated, but taken as 0.1 eV. The transitions between bands are smeared by 0.1 eV, and their lifetimes, which would smooth peaks and dips, are left out.", "A reflectance is a flat surface's at normal incidence, and the colour is that of its mirror reflection in daylight. They and ε are means over polarisations. The film is free-standing and has that mean ε, and the sunlight is AM1.5G. The sphere is far smaller than the wavelength, and a value for a range is a mean over photon energy. The dip is the lowest clear local minimum from 390 to 750 nm, and its place is only rough.", "The lowest plasmon is taken as the first energy at which ε₁ rises through zero with an ε₂ under 2, or under 5 if that zero is sharp. The strongest peak of energy loss can lie far higher. Over 8 eV ε₁ often grazes zero, so the plasmon can be many eV wide, and another zero could have counted. Its energy hasn't been tested against measurement."], "caution": "The crystal's structure or ground state is in some doubt; see the notes after the results.", "values": {"unscreened_plasma_energy_of_free_electrons_eV": 3.94, "lowest_plasmon_eV": 9.01, "interband_onset_eV": null, "reflectance_percent": {"450 nm": 61, "550 nm": 78, "633 nm": 79, "650 nm": 78}, "permittivity_at_633_nm": {"ε1": -11, "ε2": 5.3}, "dip_in_reflectance": {"wavelength_nm": 720, "reflectance_percent": 73}, "interband_ε2": {"0.5 eV": 93, "0.75 eV": 36, "1 eV": 21, "1.25 eV": 12, "1.5 eV": 9.1, "2 eV": 4.6, "3 eV": 2.4, "5 eV": 3.6}, "plasmonic_quality_−ε1/ε2_at_633_nm": 2.1, "colour_CIELAB": {"L*": 91, "a*": -4, "b*": 13, "C*": 14}, "sunlight_absorbed_by_an_opaque_piece_percent": 25, "daylight_through_a_10_nm_film_percent": 61, "absorption_of_a_small_sphere_in_water_um2_per_um3": {"400 to 700 nm": 66, "700 to 1350 nm": 5.4}, "mean_interband_ε2_from_800_to_2500_nm": 29}, "structure": {"cell": {"a": 5.279}, "sites": [["Ca", "3c", 0, 0.5, 0.5], ["Mg", "1a", 0, 0, 0]], "relaxed_in": "r²SCAN", "starting_structure": "a calculated one from the Materials Project"}, "ground_state": {"method": "r²SCAN", "program": "dft", "energy_above_hull_meV_per_atom": 42, "magnetic_order": "none"}, "notes_on_the_results": {"notes": ["The mean ε₁ first rises through zero at 4.42 eV, but with an ε₂ of 2.1 that is too damped to count as a plasmon. With such a loss a zero counts only if its width is under a fifth of its energy, and this one's width is 1.33 eV. The lowest zero that is sharp, or has little loss, is the plasmon at 9.01 eV.", "Up to 8 eV, the mean ε₂ of the transitions between bands has local peaks of 3.3 at 3.6 eV and 3.6 at 5.0 eV. It is already over 1 at 0.3 eV, the lowest energy that is looked at, so no onset is given. A clear window, in which it stays under 1 just above the plasmon, is looked for only where the plasmon lies under 5 eV.", "Between 0.5 and 5 eV, a small sphere of it in water absorbs with its most prominent peak at 2.72 eV, where its cross-section for each volume is 127 μm² per μm³ and ε is −3.5 + 2.3i. The sphere's plasmon needs ε₁ near −3.5 and a small ε₂.", "The remaining notes are on the crystal's structure and ground state.", "Another structure of this formula, one from Alexandria in space group P4/mmm, lies 26 meV per atom below the crystal."]}, "run_times": {"this_property": ["r²SCAN single point with independent-particle optics (4 atoms, 500 k-points, 78 bands, k·p interpolation between the k-points): 30 s on 4 vCPUs (Intel Xeon)."]}}